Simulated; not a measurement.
{"formula": "Rb2PaWO6", "space_group": "Fm-3m", "property": "orbital make-up of the electronic states", "method": {"name": "r²SCAN, with Löwdin's projections of the states", "program": "our DFT code", "known_error": "In our tests on 61 crystals, our DFT code and VASP agreed within 0.05 eV on a centre and 1 point on a share nine times in ten, but another choice of orbitals often changes a share by 10 to 60% of itself, and typically moves a centre by 0.1 eV, or by 0.3 for an early metal's d and 0.7 for a metal's p."}, "notes": ["Our DFT code projects the states on free atoms' orbitals, made orthogonal by Löwdin's method, and our own script averages over energy, so counts and shares are approximate.", "A shell's centre is the mean energy of the middle 80% of its filled states, over all its element's atoms, and its marks are the means around their 10% and 90% points. Its count includes its share of the bonds, so a formally empty shell has one too.", "What a shell has below the lowest energy that is counted, as in the 2s bands of N, O and F, is left out, so its count can be short.", "Energies are from the Fermi level, and states are counted down to −12 eV, or −17 for Rb 4p. A shell may have gaps between its marks, so its centre is a mean and needn't be a level. Weight in a distant band can pull a mark far out, and the centre too.", "In reality the 5f states of Pa are much changed by spin–orbit coupling and by correlation, which are left out, so their figures are only a rough guide.", "Densities of states are of both spins, and are converged to about 5%, except beside narrow peaks and in dips. Those at the Fermi level are averaged over about 0.1 eV, so beside a steep edge they take in its tail.", "The empty d shell of Rb isn't projected on, though those of Ca, Sr and Ba are. So the other atoms' figures take in part of that weight, and can read up to about a fifth higher than they would beside one of those three.", "The rest of the states lies in shells that aren't named, such as most elements' outer s, or in no orbital, as between the atoms. Most metals' empty p shells aren't projected on, so their neighbours' counts and shares take in part of that weight.", "The d shell of Pa is wide enough to take in part of the neighbours' states, so its weight in the filled states and at the Fermi level can be too high.", "These states are calculated without spin–orbit coupling, which would split Rb 4p and W 5d.", "The remaining notes are on the crystal's structure and ground state.", "Few compounds of Pa have been made, so a missing competing phase is likelier than usual.", "Without a U, r²SCAN can turn an insulating oxide or halide with moments into a metal.", "The magnetic orders were compared without spin–orbit coupling, which is strong on W, and can change which is lowest.", "r²SCAN can give a metal moments that are too large, or that the real one lacks, and can choose the wrong order."], "caution": "The crystal's structure or ground state is in some doubt; see the notes after the results.", "structure": {"cell": {"a": 8.367}, "sites": [["Rb", "8c", 0.25, 0.25, 0.25], ["Pa", "4a", 0, 0, 0], ["W", "4b", 0.5, 0.5, 0.5], ["O", "24e", 0.2643, 0, 0]], "relaxed_in": "r²SCAN", "starting_structure": "a calculated one from the Alexandria database"}, "values": {"filled_shells": {"Rb 4p": {"electrons_per_atom": 5.9, "centre_eV": -11.53, "lower_mark_eV": -11.7, "upper_mark_eV": -10.6}, "Pa 6d": {"electrons_per_atom": 1.7, "centre_eV": -5.79, "lower_mark_eV": -9.5, "upper_mark_eV": -3.0}, "Pa 5f": {"electrons_per_atom": 1.5, "centre_eV": -4.37, "lower_mark_eV": -6.5, "upper_mark_eV": -0.8}, "W 5d": {"electrons_per_atom": 3.3, "centre_eV": -5.9, "lower_mark_eV": -7.7, "upper_mark_eV": -0.5}, "O 2p": {"electrons_per_atom": 4.8, "centre_eV": -4.94, "lower_mark_eV": -7.1, "upper_mark_eV": -3.4}}, "states_at_the_fermi_level_per_eV_per_atom": 0.45, "mean_states_per_eV_per_atom_in_ranges_from_the_fermi_level": {"−1.5 to 0 eV": 0.067, "−0.3 to 0 eV": 0.32, "0 to 0.3 eV": 0.33, "0 to 1.5 eV": 0.71}, "shares_at_the_fermi_level_percent": {"W 5d": 47, "Pa 5f": 33, "O 2p": 12, "Pa 6d": 6, "the rest": 2}, "states_at_the_fermi_level_per_eV_per_atom_of_its_element": {"Pa 6d": 0.27, "Pa 5f": 1.52, "W 5d": 2.12, "O 2p": 0.09}}, "ground_state": {"method": "r²SCAN", "program": "our DFT code", "energy_above_hull_meV_per_atom": 88, "magnetic_order": "ferromagnetic"}, "notes_on_the_results": {"notes": ["Within 1.5 eV of the Fermi level the density of states, per eV and atom and averaged over about 0.1 eV, is highest (1.49) at +0.65 eV. It stays above half of that from +0.48 to +0.78 eV. Unaveraged, it is under 0.002, as in a gap or a very light band, from about −3.08 to −0.33 eV.", "The remaining notes are on the crystal's structure and ground state.", "The crystal's relaxation began in space group I4/mmm with 10 atoms in the primitive cell, and ended within 0.03 Å of the higher symmetry of space group Fm-3m.", "The W ions lie on a symmetry axis and, by a rough count from the net moment, may have their d level partly filled. Uniform strains that split it led to no clearly lower state, but no run started from a Jahn–Teller distortion that alternates from ion to ion. So r²SCAN could have missed a gap that needs such a distortion, or an order of the orbitals or charges."]}, "run_times": {"this_property": ["Our DFT code, r²SCAN single point with density of states (10 atoms, 8×8×8 k-mesh, 14×14×14 k-mesh for the density of states, spin-polarised): 17 s on 16 vCPUs (Intel Xeon)."]}}